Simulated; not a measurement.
{"formula": "Nd2Ti2O7", "space_group": "P2_1", "property": "relaxed structure and ground state", "method": {"name": "BLYP", "program": "our DFT code", "in_general": "The crystal is relaxed with density functional theory in our DFT code, a plane-wave PAW code, using BLYP, a GGA functional, with spin. DFT starts from a learned potential's guess (PET-MAD or PET-OMat) where that lies near the starting structure, and from the starting structure too where the guess goes far. A few collinear magnetic orders are tried wherever a moment survives, and the relaxation keeps the starting symmetry unless such an order lowers it. All this is at 0 K, for perfectly ordered crystals, without zero-point energy, spin–orbit coupling, a Hubbard U or long-range dispersion forces.", "caveats": ["Holding 4f in the core can leave false steps in formation energy against La and Lu, which keep it in the valence. We haven't measured them in BLYP. A frozen 4f shell overstates the lanthanides' contraction. In our r²SCAN tests against measured cells, insulators' volumes were typically 2% too large with Pr or Nd and 1 to 2% too small with Dy to Tm, against 0.5% too large with Y, La or Lu.", "Our PAW files hold the 4f electrons of Nd in the core, as those of a trivalent ion, so its 4f moments and levels are left out unless a method treats that shell by name."]}, "notes": ["Nd is calculated as trivalent, with its 4f electrons held in the core, so their moment and levels are left out. Its PAW file is pslibrary's, regenerated by Quantum ESPRESSO 7.5's atomic code with an added f projector that was set by agreement with VASP.", "Holding 4f in the core can leave false steps in formation energy against La and Lu, which keep it in the valence. We haven't measured them in BLYP. A frozen 4f shell overstates the lanthanides' contraction. In our r²SCAN tests against measured cells, insulators' volumes were typically 2% too large with Pr or Nd and 1 to 2% too small with Dy to Tm, against 0.5% too large with Y, La or Lu."], "structure": {"cell": {"a": 7.729, "b": 5.601, "c": 13.569, "beta": 98.33}, "sites": [["Nd", "2a", 0.1451, 0, 0.0677], ["Nd", "2a", 0.2322, 0.6127, 0.4207], ["Nd", "2a", 0.2834, 0.1261, 0.6276], ["Nd", "2a", 0.3512, 0.5723, 0.8825], ["Ti", "2a", 0.0331, 0.6053, 0.6265], ["Ti", "2a", 0.0677, 0.0695, 0.8212], ["Ti", "2a", 0.4131, 0.56, 0.1732], ["Ti", "2a", 0.4694, 0.1072, 0.3705], ["O", "2a", 0.017, 0.9332, 0.6824], ["O", "2a", 0.0499, 0.3602, 0.5272], ["O", "2a", 0.0751, 0.8045, 0.9042], ["O", "2a", 0.1205, 0.4214, 0.7316], ["O", "2a", 0.1321, 0.2858, 0.9272], ["O", "2a", 0.1722, 0.6683, 0.1874], ["O", "2a", 0.2209, 0.0517, 0.3844], ["O", "2a", 0.2737, 0.7127, 0.5952], ["O", "2a", 0.3286, 0.0082, 0.8062], ["O", "2a", 0.3702, 0.2792, 0.1143], ["O", "2a", 0.4111, 0.7685, 0.0594], ["O", "2a", 0.4267, 0.4344, 0.3195], ["O", "2a", 0.4646, 0.3616, 0.5293], ["O", "2a", 0.4945, 0.4227, 0.734]], "relaxed_in": "BLYP", "starting_structure": "a measured one from the Crystallography Open Database", "before_relaxation": {"space_group": "P2_1", "cell": {"a": 7.675, "b": 5.464, "c": 13.002, "beta": 98.52}, "sites": [["Nd", "2a", 0.1452, 0, 0.075], ["Nd", "2a", 0.2282, 0.5898, 0.4069], ["Nd", "2a", 0.2805, 0.0981, 0.6186], ["Nd", "2a", 0.3513, 0.5608, 0.887], ["Ti", "2a", 0.0334, 0.5855, 0.6184], ["Ti", "2a", 0.0757, 0.0625, 0.8209], ["Ti", "2a", 0.4148, 0.5558, 0.1749], ["Ti", "2a", 0.4702, 0.0869, 0.3793], ["O", "2a", 0.0253, 0.9017, 0.6845], ["O", "2a", 0.0409, 0.3184, 0.5204], ["O", "2a", 0.0774, 0.7931, 0.906], ["O", "2a", 0.1133, 0.3896, 0.7285], ["O", "2a", 0.1269, 0.2816, 0.9298], ["O", "2a", 0.1746, 0.6526, 0.1954], ["O", "2a", 0.2248, 0.0368, 0.3923], ["O", "2a", 0.2725, 0.6719, 0.5911], ["O", "2a", 0.326, 0.0028, 0.8067], ["O", "2a", 0.3756, 0.2769, 0.1078], ["O", "2a", 0.4073, 0.7676, 0.0586], ["O", "2a", 0.4338, 0.4062, 0.3188], ["O", "2a", 0.4694, 0.3203, 0.519], ["O", "2a", 0.4999, 0.3955, 0.7305]]}}, "values": {"volume_Å3_per_atom": 13.21, "density_g_per_cm3": 5.67, "formation_energy_eV_per_atom": -3.41, "band_gap_eV": 3.06, "least_direct_gap_eV": 3.06, "magnetic_order_without_4f_moments": "none"}, "measured": ["Measured at 293 K: a = 7.675 Å, b = 5.464 Å, c = 13.002 Å and β = 98.52° (Ishizawa et al., Acta Crystallographica E, 2013; COD 2237725). The relaxed volume is 7.8% larger. In the measured cell, the relaxed fractional coordinates put every atom within 0.19 Å of its measured place."], "notes_on_the_results": {"notes": ["Relaxed Nd₂Ti₂O₇: space group P2_1, 44 atoms in the primitive cell, 13.21 Å³ per atom, 5.67 g/cm³", "Neighbours: Nd1 has 7 O at 2.36 to 2.48 Å. Nd2 has 10 O (8 at 2.40 to 2.76 and 2 at 3.15 to 3.18 Å) [2 more O at 3.61 to 3.63 Å]. Nd3 has 8 O at 2.36 to 2.61 Å [2 more O at 3.29 to 3.31 Å]. Nd4 has 8 O at 2.44 to 2.65 Å [1 more O at 3.32 Å]. Ti1, Ti2 and Ti3 have 6 O (5 at 1.77 to 2.09 and 1 at 2.38 to 2.53 Å) [TiO₆ octahedron, uneven bonds, angles 77 to 105°]. Ti4 has 6 O (5 at 1.81 to 2.06 and 1 at 2.59 Å) [TiO₆ octahedron, uneven bonds, angles 76 to 107°]. O1, O8 and O9 have 2 Ti at 2.00 to 2.08 Å (133 to 158° apart) and 2 Nd at 2.36 to 2.65 Å. O2 and O13 have 2 Ti (1 at 1.94 to 1.95 and 1 at 2.53 to 2.59 Å) and 3 Nd at 2.45 to 2.76 Å. O3, O5 and O11 have 1 Ti at 1.86 to 1.93 Å and 3 Nd at 2.45 to 2.62 Å. O4 and O14 have 2 Ti (1 at 1.81 and 1 at 2.38 to 2.44 Å) and 2 Nd at 2.58 to 2.65 Å. O6 has 2 Ti at 1.92 and 1.99 Å (144° apart) and 2 Nd at 2.46 and 3.15 Å. O7 has 2 Ti at 1.97 and 1.98 Å (160° apart) and 1 Nd at 2.51 Å. O10 has 1 Ti at 1.77 Å and 2 Nd at 2.36 and 2.44 Å. O12 has 2 Ti at 1.97 and 2.09 Å (129° apart) and 2 Nd at 2.40 and 2.49 Å. The shortest Nd–Ti distance is 3.30 Å, Ti–Ti 3.67 Å and Nd–Nd 3.88 Å.", "Formation energy: −3.410 eV per atom, from double hcp Nd (space group P6_3/mmc), hcp Ti (space group P6_3/mmc) and O₂ molecules.", "Magnetism: no moments survive from a start with parallel spins. Nd's 4f moment is left out, since its 4f electrons are held in the core.", "Band gap (BLYP): 3.06 eV, direct, at Γ."]}, "run_times": {"this_calculation": ["The learned potential PET-OMat, first guess at the structure, which DFT may not use (44 atoms): 14 s on 4 vCPUs (AMD EPYC).", "Our DFT code, BLYP single point, 2 runs (44 atoms): 22 s (18 k-points, spin-polarised) and 85 s (80 k-points) on 16 vCPUs.", "Our DFT code, BLYP relaxation (44 atoms, 18 k-points, 15 steps): 3.1 min on 16 vCPUs (Intel Xeon).", "Our DFT code, BLYP single point with band energies (44 atoms, 18 k-points, bands at 71 k-points): 70 s on 16 vCPUs (AMD EPYC).", "Our DFT code, BLYP single point with band energies (44 atoms, 18 k-points, bands at 5 k-points): 66 s on 4 vCPUs (AMD EPYC).", "Together these used 1.7 vCPU-hours."]}}